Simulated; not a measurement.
{"formula": "Hf2ZnAl2", "space_group": "C2/m", "property": "relaxed structure and formation energy", "method": {"name": "r²SCAN", "program": "dft", "known_error": "On alloys and other crystals with few anions or none in our tests, it missed measured formation enthalpies by 0.05 eV per atom and volumes by 1.5% on average. Its competing phases and elements may have used any of our builds. Put on one zero, their energies agreed within 0.13 meV per atom in nine of ten, but about one magnetic run in fifty ended in another state."}, "notes": ["The values with spin–orbit coupling rest on a further run, with no atom moved. All the others leave it out.", "The hull is built from a list of measured and predicted phases of these elements, in the same method. Most of those were relaxed by a learned potential and then loosely by DFT, which in a few left the potential's cell as it was.", "In our tests the cohesive energies of 22 transition metals missed by 0.4 eV per atom on average, and a compound carries its elements' errors in proportion.", "The states at the Fermi level are averaged over about 0.1 eV.", "A label such as Hf1 counts that element's sites, in the structure's order.", "The formation energy is relative to hcp Hf, hcp Zn and fcc Al.", "Our list of phases has no other structure of this formula, so none was compared."], "caution": "Some of these results are doubtful; see the notes after them.", "structure": {"cell": {"a": 10.017, "b": 4.083, "c": 9.684, "beta": 115.45}, "sites": [["Hf", "4i", 0.0036, 0, 0.3274], ["Hf", "4i", 0.1803, 0, 0.1001], ["Zn", "4i", 0.2851, 0, 0.6704], ["Al", "4i", 0.3557, 0, 0.4338], ["Al", "4i", 0.4663, 0, 0.1135]], "relaxed_in": "r²SCAN", "before_relaxation": {"source": "a calculated one from the Alexandria database", "space_group": "C2/m", "cell": {"a": 9.901, "b": 4.315, "c": 9.06, "beta": 110.21}, "sites": [["Hf", "4i", 0.0581, 0, 0.3571], ["Hf", "4i", 0.1666, 0, 0.068], ["Zn", "4i", 0.259, 0, 0.6921], ["Al", "4i", 0.369, 0, 0.4025], ["Al", "4i", 0.4759, 0, 0.1351]]}}, "values": {"formation_energy_eV_per_atom": -0.383, "energy_above_hull_meV_per_atom": 71, "cohesive_energy_eV_per_atom": 4.66, "band_gap_eV": 0.0, "states_at_fermi_level_per_eV_per_atom": 0.51, "unenhanced_sommerfeld_coefficient_mJ_per_K2_per_mol_of_atoms": 1.2, "density_g_per_cm3": 8.85, "volume_Å3_per_atom": 17.88, "magnetic_order": "none", "formation_energy_with_spin_orbit_eV_per_atom": -0.383, "band_gap_with_spin_orbit_eV": 0.0, "states_at_fermi_level_with_spin_orbit_per_eV_per_atom": 0.52, "dimensions_of_bonding": 3, "is_polar": false, "nearest_neighbours_Å": {"Zn–Al": 2.44, "Hf–Al": 2.81}, "neighbours": {"Hf1": "7 Al at 2.82 to 3.22 Å, 3 Zn (1 at 2.90 and 2 at 2.93 Å) and 5 Hf (2 at 3.37, 2 at 3.66 and 1 at 3.74 Å) [1 more Zn at 3.31 Å]", "Hf2": "6 Al at 2.81 to 3.00 Å, 2 Zn at 2.93 Å and 7 Hf at 3.28 to 3.74 Å", "Zn": "4 Al (2 at 2.44, 1 at 2.47 and 1 at 2.67 Å) and 5 Hf (1 at 2.90 and 4 at 2.93 Å)", "Al1": "3 Zn (2 at 2.44 and 1 at 2.67 Å), 1 Al at 2.61 Å and 6 Hf at 2.94 to 3.22 Å", "Al2": "1 Zn at 2.47 Å, 1 Al at 2.56 Å and 7 Hf at 2.81 to 3.00 Å"}, "shortest_distances_of_other_pairs_Å": {"Zn–Zn": 3.68}, "lowest_mixture_of_other_formulas": [{"formula": "HfZnAl", "space_group": "Imma", "share_of_atoms": 0.48, "formation_energy_eV_per_atom": -0.435, "structure_is_from": "the Materials Project"}, {"formula": "Hf4Al3", "space_group": "P6/mmm", "share_of_atoms": 0.28, "formation_energy_eV_per_atom": -0.446, "structure_is_from": "the Materials Project"}, {"formula": "Hf2ZnAl3", "space_group": "R-3m", "share_of_atoms": 0.24, "formation_energy_eV_per_atom": -0.5, "structure_is_from": "the Materials Project"}], "energy_above_that_mixture_meV_per_atom": 71}, "notes_on_the_results": {"notes": ["DFT reaches this structure both by itself and after a learned potential has taken the relaxation's first steps. No distortion of lower symmetry was looked for, except any that an order of spins or orbitals brings, so the crystal may be unstable against one.", "The crystal's relaxation moved far from the starting structure.", "No lower state came from starting with parallel or opposed spins."]}, "run_times": {"relaxation_and_ground_state": ["The learned potential PET-MAD, first guess at the structure, which DFT may not use (10 atoms): 14 s on 4 vCPUs (Intel Xeon).", "r²SCAN single point, 4 runs (10 atoms): from 13 s (200 k-points, light settings) to 18 s (64 k-points, spin-polarised) on 4 vCPUs (AMD EPYC), summing to 61 s.", "r²SCAN single point, 9 runs: from 8 s (10 atoms, 540 k-points) to 14 s (20 atoms, 100 k-points, spin-polarised, light settings) on 16 vCPUs (AMD EPYC), summing to 1.7 min.", "r²SCAN relaxation, 3 runs (10 atoms): from 6 s (100 k-points, 2 steps) to 18 s (240 k-points, 5 steps) on 16 vCPUs (AMD EPYC), summing to 41 s.", "r²SCAN single point with band energies (10 atoms, 288 k-points, bands at 346 k-points): 12 s on 16 vCPUs (AMD EPYC).", "r²SCAN single point with density of states (10 atoms, 135 k-points, 1,080-point k-mesh for the density of states): 13 s on 16 vCPUs (AMD EPYC).", "r²SCAN+SOC single point with density of states (10 atoms, 135 k-points, 1,080-point k-mesh for the density of states): 45 s on 16 vCPUs (AMD EPYC).", "Together these used 61 vCPU-minutes."]}}